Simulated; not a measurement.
{"formula": "Tl2HfI6", "space_group": "R-3", "property": "Bader charges", "method": {"name": "r²SCAN+rVV10, with Bader's analysis of the density", "program": "our DFT code", "known_error": "In our tests on over 100 crystals, our DFT code's and VASP's mean charges of an element differed by 0.01 e in the median, and by about 0.3 e at most, in perchlorates, where our DFT code's match a calculation with all the electrons."}, "notes": ["A Bader charge is not an oxidation state: in a salt it's usually smaller, and in an alloy it also counts how the atoms share the space.", "Our own script averages the atoms' charges, and gives any maximum of the density on a bond between two like atoms of a non-metal or metalloid to those atoms.", "The values leave out spin–orbit coupling.", "The remaining notes are on the crystal's structure and ground state.", "The gap of a halide in r²SCAN+rVV10 is typically 25 to 35% too narrow, by our tests.", "With spin–orbit coupling a gap in r²SCAN+rVV10 is usually too narrow, so it needn't be nearer the real one than the gap without."], "caution": "The crystal's structure or ground state is in some doubt; see the notes after the results.", "values": {"mean_charges_e": {"Tl": 0.64, "Hf": 2.08, "I": -0.56}, "mean_basin_volumes_Å3": {"Tl": 34.0, "Hf": 14.0, "I": 46.2}}, "structure": {"cell": {"a": 8.043, "c": 19.25}, "sites": [["Tl", "6c", 0, 0, 0.2855], ["Hf", "3a", 0, 0, 0], ["I", "18f", 0.0837, 0.3216, 0.085]], "relaxed_in": "r²SCAN+rVV10", "starting_structure": "a calculated one, made by putting other elements into a structure from the Materials Project or the Crystallography Open Database and relaxing it with the learned potential PET-OMat"}, "ground_state": {"method": "r²SCAN+rVV10", "program": "our DFT code", "energy_above_hull_meV_per_atom": 17, "magnetic_order": "none"}, "notes_on_the_results": {"notes": ["The remaining notes are on the crystal's structure and ground state.", "The crystal's relaxation moved far from the starting structure.", "The crystal lies 17 meV per atom above another structure of this formula, one from Alexandria in space group P2_1/c."]}, "run_times": {"this_property": ["Our DFT code, r²SCAN+rVV10 single point with Bader charges (9 atoms, 5×5×5 k-mesh): 34 s on 4 vCPUs (Intel Xeon)."]}}